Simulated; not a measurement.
{"formula": "Cu2InGaO4", "space_group": "P-3m1", "property": "point defect", "of": {"defect": "Ga on In's site"}, "method": {"name": "HSE06 supercell at one k-point, with the atoms held where r²SCAN left them after a search in PBEsol, and corrected for its size", "program": "VASP 6.6.1, with our DFT code for the band gap and the permittivities, and pydefect 0.10.1 for the correction"}, "notes": ["Charges from +2 to −2 were calculated, in a supercell of 96 atoms whose images lie 10.9 Å apart. There, at one mean-value k-point, away from Γ, VASP relaxed 14 defect structures with PBEsol, and then, with r²SCAN, the best at each charge that the defect held. A relaxation stops, often at its first step in the second functional, once it is predicted to gain under 4 meV more in the first or 8 meV in the second, and that gain is counted. One that runs out of steps may have up to 50 meV left. The size correction (after Kumagai and Oba) uses a static permittivity of 6.7 to 11.0 by axis.", "VASP then ran HSE06 on one of the defect's structures and on the perfect cell, with the atoms held. Those are the states that were stable in r²SCAN or might become so, and the hybrid hasn't tested any other charge. The valence-band top is the perfect cell's highest level, moved by r²SCAN's step from its k-point to the true top, and the gap of 1.9 eV is HSE06's by our DFT code.", "An electron that might trap itself beside it wasn't sought. Only the nearest neighbours are listed, so longer bonds may be left out.", "The remaining notes are on the crystal's structure and ground state.", "r²SCAN binds monovalent Cu in oxides too weakly against divalent Cu and the metal, by about 0.1 eV for each Cu atom in our test against measurement. So it makes Cu₂O unstable against CuO and Cu, though the real one is stable.", "r²SCAN puts Cu's and Ag's filled d levels too high, so such a compound's gap is typically 0.8 to 1.5 eV too narrow, and can close."], "structure": {"cell": {"a": 3.132, "c": 11.548}, "sites": [["Cu", "2d", "1/3", "2/3", 0.2584], ["In", "1a", 0, 0, 0], ["Ga", "1b", 0, 0, 0.5], ["O", "2d", "1/3", "2/3", 0.0992], ["O", "2d", "1/3", "2/3", 0.4177]], "relaxed_in": "r²SCAN", "starting_structure": "a calculated one from the Open Quantum Materials Database"}, "values": {"host_band_gap_eV": 1.86, "stable_charges": [0], "transition_levels": []}, "ground_state": {"method": "r²SCAN", "program": "our DFT code", "energy_above_hull_meV_per_atom": 66, "magnetic_order": "none"}, "notes_on_the_results": {"notes": ["The defect is neutral at every Fermi level, with no level found in the gap. No positive state was found to be stable in the gap. No negative state was found to be stable in the gap.", "Counting from the valence-band top, the study from r²SCAN's energies, in the same gap, has no level in the gap.", "At a charge of 0, it has 6 O at 1.99 Å, where In had 6 O at 2.14 Å."], "on_the_method": {"known_error": "This sort of defect wasn't checked systematically, but donors' levels deeper than 0.1 eV were 0.3 eV from measured ones on average, and anion vacancies' 0.5 eV."}}, "run_times": {"this_property": ["Our DFT code, r²SCAN single point (8 atoms, 144 k-points): 7 s on 4 vCPUs (Intel Xeon Platinum 8488C).", "Our DFT code, HSE06 single point with band energies (8 atoms, 225 k-points, bands at 3 k-points): 48 s on 16 vCPUs (AMD EPYC).", "Our DFT code, r²SCAN single point with band energies (8 atoms, 225 k-points, bands at 4 k-points): 7 s on 4 vCPUs (AMD EPYC).", "Our DFT code, r²SCAN DFPT Γ-point phonons, permittivity and Born charges with their ground state (8 atoms, 225 k-points, further k-points of its own for the field's response): 33 s on 16 vCPUs (AMD EPYC).", "pydefect, finite-size charge corrections, 13 runs: 2 to 4 s each on 4 vCPUs, summing to 32 s.", "Its runs, timed or not, include those on the perfect crystal, and the semilocal search for the defect's structures."]}}